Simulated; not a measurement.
{"step": "CH3NC* + O* → CH2NC* + OH*", "face": "Co(0001)", "about": "Part of a network of reactions for the thermal atomic layer deposition of Co on itself. The slab was cut from the crystal at rev-vdW-DF2's lattice (a = 2.478, c = 4.003 Å), and is 6.0 Å thick, with its lowest 50% of atoms held. It's a magnet in rev-vdW-DF2, with up to 1.7 μB on an atom, and the learned potentials that proposed its structures take no spin. In rev-vdW-DF2's tests of this slab with Cl, CO and an adatom, a finer k-mesh than the energies' moved an energy of adsorption by up to 0.02 eV (1.2%), a wider cell (where the site was the same) by 0.01 eV (0.7%), and more held layers by 0.02 eV (0.9%), where the percentages are of those energies' mean size. r²SCAN+rVV10 makes the clean slab a stronger magnet than rev-vdW-DF2 does (1.80 μB an atom against 1.67), and can stand apart on it: counted from CH₄ and H₂, it puts a C atom 0.67 eV higher, against at most 0.13 on the pure metals without spin.", "method": "Plane-wave PAW DFT in our DFT code. rev-vdW-DF2 made the structures and vibrations, from starts that learned potentials proposed, and r²SCAN+rVV10, optB88-vdW and RPBE are single points on those structures. optB88-vdW is close kin to rev-vdW-DF2, so their agreement shows little, and RPBE has no dispersion, so it binds large fragments too weakly. A star marks what is adsorbed. Each fragment is alone in its cell on a clean face, where a film that grows is crowded and rough. Energies are electronic, with no zero-point energy unless they say so. The slab is Co64, with its lowest 32 atoms held, in a cell of 0.85 nm² by 22.5 Å, with a dipole correction. Its k-mesh is 2×2 shifted for structures and 3×3 shifted for energies, which are extrapolated from a Gaussian smearing of 0.2 eV. Each energy had a search for lower electronic states. rev-vdW-DF2's also tested for a magnet, and the other methods have spin only where it found one. Wavenumbers are with the slab held still, so by the reduced mass the stretch of a bond to one of its atoms is too low, by up to about half where that atom is much the lighter. Reactants and products are each at their lowest found, and apart, from runs that aren't among those timed here. Atoms count as bonded within 1.22 times the sum of their covalent radii plus 0.1 Å, and hollows of different stacking aren't told apart.", "search": "The learned potential PET-MAD began 18 scans and 40 guesses with the bonds half made, and refined the lowest, which it also tried at 24 other places. Another learned potential climbed from 32 copies of the lowest tops. DFT tried 4 of the lowest paths, and a lower one may exist. Moves between sites and conformers are taken to be faster than the step. One calculator jumped between all these structures, which is the likely cause of any warning on its trajectory's energy.", "known_errors": ["Against 15 barriers of small molecules on Ru, Rh, Ir and NiAl, derived from measurements (three are those of functionals that match molecular beams, one of them RPBE), the mean absolute error was 0.41 eV (46% of the mean size) in rev-vdW-DF2, 0.50 (55%) in r²SCAN+rVV10, 0.35 (39%) in optB88-vdW and 0.16 (18%) in RPBE. On average rev-vdW-DF2 put the 7 from the gas 0.56 eV (77%) too low, the 5 splittings on the surface 0.29 eV (31%) too low and the 3 recombinations 0.28 eV (22%) too high. In rev-vdW-DF2, 29 differences between them of over 0.2 eV (0.87 on average) were 58% off, and 86% had the right sign. So rev-vdW-DF2 missed our pass mark (0.2 eV and 25%, with differences under 50% off and 85% right in sign). RPBE met it. Trends between faces are barely tested. No measured case had a halogen, a precursor or a large ligand, or was on Mo or a silicide.", "A random 162 steps were searched again on PET-MAD alone, about three times as hard and from another seed. In rev-vdW-DF2 its top was over 0.1 eV lower (about 14% of a typical barrier) in 24, and that much higher in 11. Only 10 of the lower ones were converged saddles that lead to the products, and those were at most 0.5 eV lower.", "As a test of the program alone, VASP made r²SCAN+rVV10 single points on the same structures for 1099 steps of smaller fragments without spin. Its barriers differed from our DFT code's by a mean 0.004 eV (0.6% of their mean size), and by at most 0.03."], "outcome": "The top is a saddle that was converged on DFT's forces, with a negative curvature along its mode. DFT relaxations from its two sides gave the structures before and after it. Those could stop at 0.05 eV/Å, so either may be a shelf and no true minimum.", "top_above_the_reactants_eV": {"rev-vdW-DF2": 1.14, "r²SCAN+rVV10": 1.1, "optB88-vdW": 1.23, "RPBE": 1.45, "range": "0.35 eV, 28% of their mean size (0.13 eV without RPBE)"}, "reaction_energy_eV": {"rev-vdW-DF2": 0.62, "r²SCAN+rVV10": 0.51, "optB88-vdW": 0.68, "RPBE": 0.84, "range": "0.33 eV, 50% of their mean size (0.17 eV without RPBE)", "signs": "agree"}, "rates": {"about": "By transition-state theory, at kT/h over the highest in free energy of the top and the two sides, with no tunnelling, diffusion or count of equivalent paths. Where two fragments meet, a constant is per site, and is to be multiplied by both coverages. The adsorbate's atoms vibrate harmonically on a rigid slab, with imaginary modes and those under 50 cm⁻¹ raised to that, which understates the entropy of what is loosely bound.", "°C": [200, 300, 400], "forward": {"rev-vdW-DF2_zero_point_change_to_the_top_eV": -0.13, "rev-vdW-DF2_prefactor_over_the_top_at_300_°C_per_s": "2.0e+11", "log10_rate_constant_per_s": {"rev-vdW-DF2": [0.6, 2.4, 3.7], "r²SCAN+rVV10": [1.0, 2.8, 4.1], "optB88-vdW": [-0.3, 1.7, 3.1], "RPBE": [-2.7, -0.3, 1.4], "range": [3.7, 3.1, 2.7], "range_without_RPBE": [1.3, 1.1, 1.0]}}, "backward": {"rev-vdW-DF2_zero_point_change_to_the_top_eV": -0.13, "rev-vdW-DF2_prefactor_over_the_top_at_300_°C_per_s": "2.7e+12", "log10_rate_constant_per_s": {"rev-vdW-DF2": [8.2, 8.9, 9.4], "r²SCAN+rVV10": [7.4, 8.3, 8.9], "optB88-vdW": [8.0, 8.7, 9.3], "RPBE": [7.3, 8.2, 8.8], "range": [0.9, 0.7, 0.6], "range_without_RPBE": [0.8, 0.6, 0.5]}}}, "in_rev-vdW-DF2": {"apart": {"CH3NC*": "C to 3 Co", "O*": "O to 3 Co", "CH2NC*": "C to 3 Co; N to 1 Co", "OH*": "O to 3 Co"}, "along_the_path": {"before": {"eV_against_the_top_on_the_structures_mesh": -1.07, "parting_C3–H4_Å": 1.1, "forming_H4–O7_Å": 2.75, "bonded": "C to 3 Co; O to 3 Co"}, "top": {"eV_against_the_top_on_the_structures_mesh": 0.0, "parting_C3–H4_Å": 1.51, "forming_H4–O7_Å": 1.14, "bonded": "C to 3 Co; N to 1 Co; O to 3 Co"}, "after": {"eV_against_the_top_on_the_structures_mesh": -0.38, "parting_C3–H4_Å": 3.15, "forming_H4–O7_Å": 0.97, "bonded": "C to 3 Co; N to 1 Co; O to 3 Co"}}, "at_the_top": {"bonds_to_the_slab_Å": {"C1–Co(s)": [1.88, 1.95, 1.97], "N2–Co(s)": [2.03], "O7–Co(s)": [1.93, 1.95, 2.03]}, "own_bonds_Å": {"C1–N2": 1.28, "N2–C3": 1.35, "C3–H5": 1.09, "C3–H6": 1.1, "H4–O7": 1.14}, "bader_charge_e": -1.26, "bader_charges_e": {"C1": 0.17, "N2": -1.27, "C3": 0.33, "H4": 0.45, "H5": 0.06, "H6": 0.05, "O7": -1.05}, "work_function_eV": {"clean": 5.21, "with_it": 4.63}, "d_band_centre_of_the_bonded_atoms_when_clean_eV": -1.39, "moment_of_the_cell_μB": {"clean": 106.89, "with_it": 105.73}, "largest_move_of_a_slab_atom_Å": 0.11, "wavenumbers_cm-1": "1125i 114 170 241 279 292 323 365 429 497 547 571 962 1044 1096 1142 1283 1421 1577 2982 3080", "structure_Å": "C1 0.00 0.00 1.29; N2 0.00 1.06 2.01; C3 -0.61 1.67 3.05; H4 -1.71 2.35 2.27; H5 -0.12 2.60 3.38; H6 -1.02 1.02 3.83; O7 -2.28 2.78 1.38; Co(s) -1.17 -0.75 0.03; Co(s) 1.35 -0.72 0.08; Co(s) 0.18 1.52 0.04; Co(s) -2.42 1.42 0.03; Co(s) -3.63 3.60 0.10; Co(s) -1.13 3.64 0.06"}}, "run_times": ["a search for a fragment's poses with the learned potential PET-MAD (70 atoms): 417 s on 16 vCPUs (Intel Xeon).", "a search for a step's saddles with the learned potential PET-MAD (71 atoms): 1,577 s on 16 vCPUs (AMD EPYC).", "rev-vdW-DF2 search for a saddle and its ends in our DFT code, with the learned potential PET-MAD choosing the steps, 2 runs (71 atoms): 1,272 to 1,368 s each on 16 vCPUs (AMD EPYC, Intel Xeon).", "rev-vdW-DF2 relaxation of a slab in our DFT code (64 atoms): 82 s on 16 vCPUs (Intel Xeon).", "rev-vdW-DF2 single point on a slab in our DFT code, with a search for lower electronic states, 3 runs (64 to 71 atoms): 138 to 294 s each on 16 vCPUs (AMD EPYC, Intel Xeon).", "r²SCAN+rVV10 single point on a slab in our DFT code, with a search for lower electronic states, 2 runs (64 to 71 atoms): 241 to 257 s each on 16 vCPUs (AMD EPYC).", "optB88-vdW single point on a slab in our DFT code, with a search for lower electronic states, 2 runs (64 to 71 atoms): 230 to 277 s each on 16 vCPUs (Intel Xeon).", "RPBE single point on a slab in our DFT code, with a search for lower electronic states, 2 runs (64 to 71 atoms): 124 to 153 s each on 16 vCPUs (AMD EPYC).", "searches for saddles and their ends with a learned potential, and not DFT (71 atoms): 19 s on one shared H100.", "rev-vdW-DF2 force constants of an adsorbate by finite differences in our DFT code, 2 runs (71 atoms): 505 to 651 s each on 16 vCPUs (AMD EPYC, Intel Xeon)."]}